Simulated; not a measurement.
{"formula": "Bi2MgO4", "space_group": "C2/m", "property": "infrared spectrum", "method": {"name": "r²SCAN, from the harmonic vibrations at Γ and the Born charges", "program": "dft", "known_error": "In our tests of r²SCAN on 200 measured infrared and Raman lines of 41 crystals, half of the frequencies were within 1.6% and nine in ten within 7%, soft ones worst, but no intensity was compared with a measurement."}, "notes": ["By symmetry, the optical modes are 6Ag + 3Bg, seen in Raman spectra alone; and 3Au + 6Bu, seen in infrared spectra alone.", "Only a few kinds of bond are examined in naming a mode's motion, so it may also stretch others.", "The lines are at their harmonic, transverse frequencies. Stability away from Γ wasn't calculated. Intensities are areas, averaged over directions and for a mole of the formula as it's written. A relative one has the largest as 100, and is null where symmetry forbids the line. Brackets give the direction of the field that is absorbed. Only the main shares of the kinetic energy are given.", "The values leave out spin–orbit coupling."], "caution": "The crystal's structure or ground state is in some doubt; see the notes after the results.", "structure": {"cell": {"a": 10.306, "b": 3.365, "c": 6.701, "beta": 115.17}, "sites": [["Bi", "4i", 0.2051, 0, 0.2265], ["Mg", "2c", 0, 0, 0.5], ["O", "4i", 0.1679, 0, 0.8056], ["O", "4i", 0.3779, 0, 0.5502]], "relaxed_in": "r²SCAN", "starting_structure": "a calculated one from the Materials Project"}, "values": {"infrared_active_lines": 9, "strongest_line_cm-1": 211, "its_intensity_km_per_mol": 1586, "total_intensity_km_per_mol": 5690, "highest_polar_longitudinal_frequency_cm-1": 616, "lines": [{"frequency_cm-1": 60, "symmetry": "Bg", "relative_intensity": null, "raman_active": true, "kinetic_energy": "Bi 97%"}, {"frequency_cm-1": 106, "symmetry": "Ag", "relative_intensity": null, "raman_active": true, "kinetic_energy": "Bi 95%"}, {"frequency_cm-1": 123, "symmetry": "Bu (⊥ b)", "relative_intensity": 66, "raman_active": false, "kinetic_energy": "O 66%, Mg 18%, Bi 15%"}, {"frequency_cm-1": 138, "symmetry": "Ag", "relative_intensity": null, "raman_active": true, "kinetic_energy": "Bi 94%"}, {"frequency_cm-1": 149, "symmetry": "Au (∥ b)", "relative_intensity": 26, "raman_active": false, "kinetic_energy": "Mg 49%, O 36%, Bi 15%"}, {"frequency_cm-1": 211, "symmetry": "Au (∥ b)", "relative_intensity": 100, "raman_active": false, "kinetic_energy": "O 52%, Mg 47%", "motion": "stretches Mg–O"}, {"frequency_cm-1": 265, "symmetry": "Bu (⊥ b)", "relative_intensity": 37, "raman_active": false, "kinetic_energy": "Mg 59%, O 39%", "motion": "stretches Mg–O"}, {"frequency_cm-1": 306, "symmetry": "Bg", "relative_intensity": null, "raman_active": true, "kinetic_energy": "O 99%", "motion": "stretches Mg–O"}, {"frequency_cm-1": 318, "symmetry": "Ag", "relative_intensity": null, "raman_active": true, "kinetic_energy": "O 97%"}, {"frequency_cm-1": 340, "symmetry": "Bu (⊥ b)", "relative_intensity": 10, "raman_active": false, "kinetic_energy": "O 47%, Mg 43%"}, {"frequency_cm-1": 408, "symmetry": "Bg", "relative_intensity": null, "raman_active": true, "kinetic_energy": "O 98%", "motion": "stretches Bi–O"}, {"frequency_cm-1": 410, "symmetry": "Au (∥ b)", "relative_intensity": 30, "raman_active": false, "kinetic_energy": "O 99%", "motion": "stretches Bi–O"}, {"frequency_cm-1": 418, "symmetry": "Ag", "relative_intensity": null, "raman_active": true, "kinetic_energy": "O 95%", "motion": "stretches Bi–O"}, {"frequency_cm-1": 424, "symmetry": "Bu (⊥ b)", "relative_intensity": 39, "raman_active": false, "kinetic_energy": "O 54%, Mg 42%"}, {"frequency_cm-1": 471, "symmetry": "Bu (⊥ b)", "relative_intensity": 21, "raman_active": false, "kinetic_energy": "O 75%, Mg 24%", "motion": "stretches Mg–O"}, {"frequency_cm-1": 475, "symmetry": "Ag", "relative_intensity": null, "raman_active": true, "kinetic_energy": "O 99%", "motion": "stretches Bi–O"}, {"frequency_cm-1": 500, "symmetry": "Ag", "relative_intensity": null, "raman_active": true, "kinetic_energy": "O 97%"}, {"frequency_cm-1": 535, "symmetry": "Bu (⊥ b)", "relative_intensity": 31, "raman_active": false, "kinetic_energy": "O 92%", "motion": "stretches Bi–O"}]}, "ground_state": {"method": "r²SCAN", "program": "dft", "energy_above_hull_meV_per_atom": 49, "magnetic_order": "none"}, "notes_on_the_results": {"notes": ["The Born charges, as means over directions and each element's atoms, are 3.80 for Bi, 2.16 for Mg and −2.44 for O. A line's dipole needn't follow from the mean Born charges, since their principal values run from 2.01 to 4.72 for Bi, from 1.38 to 2.97 for Mg and from −3.27 to −1.47 for O.", "The remaining notes are on the crystal's structure and ground state.", "The crystal's relaxation began in space group C2/m with 14 atoms in the primitive cell, and ended within 0.03 Å of a smaller cell in that group.", "Another structure of this formula, one built by analogy with a form of MgSb₂O₄, in space group P4_2/mbc, lies 39 meV per atom below the crystal.", "Without spin–orbit coupling, a wide gap in r²SCAN of an oxide of Bi is typically within about 10% of the measured edge of absorption."]}, "run_times": {"this_property": ["r²SCAN DFPT Γ-point phonons, permittivity and Born charges with their ground state (7 atoms, 108 k-points, further k-points of its own for the field's response): 13 s on 16 vCPUs (AMD EPYC)."]}}